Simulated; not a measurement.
{"subject": "Segregation of Al in place of Co to the coincidence interface of Si-terminated CoSi2(111) with bcc Ta(110)", "series": ["Guests in place of Co at the coincidence interface of Si-terminated CoSi2(111) with bcc Ta(110), in which the guest changes", "Al in place of Co at the interfaces of CoSi2 (fluorite), in which the other material or the faces that meet changes"], "method": "Plane-wave PAW r²SCAN, at a cutoff of 510 eV, with no spin–orbit coupling, zero-point energy or entropy. The periodic cell has 184 sites and one guest for every 1.22 nm² of the interface, 9.9 Å from its images. Its size is fixed, and its second interface, whose atoms are held, is 12.5 Å away across the CoSi2. The learned potential PET-MAD proposed forms at the interface from 40 starts. r²SCAN relaxed 5 of those forms, mostly the likeliest to be lowest. The perfect crystal, in a cell of 96 sites, was searched likewise. Throughout, the perfect crystal included, the guest replaces one Co atom. It may prefer another sort of site, which isn't compared here. A guest beside a vacancy wasn't tried, and a large one may lie lower there. Nor was it tried on the sites of the Ta or inside that, where it may lie lower. Relaxations ran to 0.015 eV/Å, looser than the program's default, on 4 k-points with a Gaussian smearing of 0.25 eV. Each energy is a single point on 23 k-points, at a smearing of 0.15 eV, with a search for lower electronic states, extrapolated to no smearing. In those the program solves a few k-points and interpolates to the rest, which isn't its default, and the search's trials take a coarser mesh. The other cells' meshes are about as dense. The other methods are such single points on r²SCAN's lowest structures, scaled to their own volume of CoSi2: PBEsol (390 eV, lengths × 0.9993) and RPBE (390 eV, lengths × 1.0144). Neighbours are an element's atoms up to 1.25 times as far as its nearest. A segregation energy is a form's energy less that of the guest's lowest form in the perfect crystal, so a negative one means that the interface binds it. Whether the guest would dissolve or precipitate isn't tested.", "known_errors": "In our tests on 6 cases at interfaces, twice the area moved the lowest segregation energy by 0.04 eV on average (8% of the mean size, and at most 0.11 eV), and the change in the work of separation by 0.07 eV on average (8% of the mean size, and at most 0.18 eV). Harder searches on other potentials found a form over 0.05 eV lower, in the bulk or at the interface, in none of 20 random cases, and on the faces in 4 of 20. None of those tests had a compound wire or SiO2. ", "lab_check": "Too few measurements could be compared to pass or fail our segregation energies at interfaces. Against the only one, a loosely measured enthalpy at Al's interface with Al₂O₃, r²SCAN bound the guest too weakly, by 57% of the measured size.", "clean_interface": {"method": "r²SCAN", "surface_cells_of_wire_and_partner": [5, 8], "angle_between_their_shortest_lattice_vectors_deg": 24.7, "wire_strain_percent": 0, "partner_principal_strains_percent": [0.5, -1.5], "wire_thickness_A": 12.5, "partner_thickness_A": 9.2, "wire_atoms_in_a_full_layer": 30, "wire_atoms_added_at_the_interface": 0, "wires_outer_layers": [{"atoms": 30, "spacing_from_the_partners_first_layer_A": 2.74}], "pairs_across_the_interface": {"Co-Ta": {"shortest_A": 2.75, "within_3.55_A": {"pairs_per_nm2": 21.3, "mean_A": 3.1}}, "Si-Ta": {"shortest_A": 2.46, "within_3.37_A": {"pairs_per_nm2": 26.2, "mean_A": 2.78}}}, "a_layer_of_the_wire": "It has 3 planes, over which its values are means. The outermost plane is 2.08 Å from the partner's first layer.", "work_of_separation_J_m2": 3.91, "work_of_parting_one_layer_within_the_wire_J_m2": 3.05, "found_by": "learned potentials' searches over translations and the number of the wire's formula units, with the lowest forms relaxed in r²SCAN. The orientation and termination were chosen, and the interface was kept sharp."}, "in_the_perfect_crystal": [{"form": "in place of Co", "r²SCAN": {"site_without_the_guest": {"neighbours": "8 Si at a mean 2.30 Å", "Voronoi_volume_A3": 10.6}, "guest_to_neighbours_A": {"Si": [2.48, 2.48, 2.48, 2.48, 2.48, 2.48, 2.48, 2.48]}, "guest_Voronoi_volume_A3": 13.2, "largest_move_of_the_host_A": 0.18, "guest_Bader_charge_e": 1.88}}], "at_the_interface": [{"form": "in place of Co, 1.4 Å from the plane (the roomiest site)", "such_places_per_nm2": 1.63, "r²SCAN": {"site_without_the_guest": {"neighbours": "7 Si at a mean 2.37 Å and 3 Ta at a mean 3.05 Å", "Voronoi_volume_A3": 12.4}, "guest_off_that_site_A": 0.36, "guest_to_neighbours_A": {"Si": [2.5, 2.53, 2.58, 2.58, 2.59, 2.81, 2.92], "Ta": [2.73, 2.87, 2.99], "Co": [3.42, 3.77, 3.84, 3.93, 3.97, 4.02, 4.11, 4.15]}, "guest_Voronoi_volume_A3": 15.1, "largest_move_of_the_host_A": 0.4, "guest_Bader_charge_e": 1.52, "segregation_energy_eV": -0.74}}, {"form": "in place of Co, 1.4 Å from the plane", "such_places_per_nm2": 1.63, "r²SCAN": {"site_without_the_guest": {"neighbours": "7 Si at a mean 2.37 Å and 3 Ta at a mean 3.01 Å", "Voronoi_volume_A3": 12.2}, "guest_off_that_site_A": 0.31, "guest_to_neighbours_A": {"Si": [2.46, 2.54, 2.56, 2.59, 2.62, 2.64, 2.89], "Ta": [2.74, 2.88, 2.9]}, "guest_Voronoi_volume_A3": 14.7, "largest_move_of_the_host_A": 0.38, "guest_Bader_charge_e": 1.53, "segregation_energy_eV": -0.57}}, {"form": "in place of Co, 1.2 Å from the plane", "such_places_per_nm2": 1.63, "r²SCAN": {"site_without_the_guest": {"neighbours": "7 Si at a mean 2.31 Å and 3 Ta at a mean 3.20 Å", "Voronoi_volume_A3": 11.7}, "guest_off_that_site_A": 0.64, "guest_to_neighbours_A": {"Si": [2.44, 2.49, 2.49, 2.49, 2.51, 2.91], "Ta": [2.72, 2.81, 3.32], "Co": [3.16, 3.22, 3.88, 3.94]}, "guest_Voronoi_volume_A3": 15.1, "largest_move_of_the_host_A": 0.81, "guest_Bader_charge_e": 1.78, "segregation_energy_eV": -0.23}}, {"form": "in place of Co, 1.5 Å from the plane", "such_places_per_nm2": 1.63, "r²SCAN": {"site_without_the_guest": {"neighbours": "7 Si at a mean 2.31 Å and 2 Ta at a mean 2.98 Å", "Voronoi_volume_A3": 11.7}, "guest_off_that_site_A": 0.5, "guest_to_neighbours_A": {"Si": [2.43, 2.44, 2.47, 2.49, 2.51, 2.81, 2.95], "Ta": [2.7, 2.82, 3.31], "Co": [3.26, 3.5, 3.81, 3.92, 4.02]}, "guest_Voronoi_volume_A3": 14.5, "largest_move_of_the_host_A": 0.62, "guest_Bader_charge_e": 1.77, "segregation_energy_eV": -0.22}}, {"form": "off its site, 3.2 Å from the plane, with one Co site (the tightest) left empty 2.7 Å away", "such_places_per_nm2": 1.63, "r²SCAN": {"site_without_the_guest": {"neighbours": "7 Si at a mean 2.23 Å", "Voronoi_volume_A3": 10.7}, "guest_off_that_site_A": 2.66, "guest_to_neighbours_A": {"Si": [2.43, 2.43, 2.47, 2.48, 2.49, 2.5, 2.51, 2.53], "Co": [2.47, 2.52, 2.53, 2.62, 2.62]}, "guest_Voronoi_volume_A3": 10.8, "largest_move_of_the_host_A": 0.47, "guest_Bader_charge_e": 2.35, "segregation_energy_eV": 0.01}}], "lowest_form": {"segregation_energy_eV": {"r²SCAN": -0.74, "PBEsol": -0.92, "RPBE": -0.77}, "agreement": "The methods agree on the sign. In r²SCAN, PBEsol and RPBE the interface binds the guest. They span 0.18 eV, or 20% of the largest."}, "cohesion": {"method": "The cell is parted between its two materials by 13 Å of vacuum, with a dipole correction, and relaxed. The change in the work of separation is the guest's energy on the faces less that in its lowest form at the interface (Rice and Wang's measure), so a positive one strengthens it and a negative one embrittles it. This is ideal brittle parting, with no plasticity, and it matters only as far as the guest gathers there. r²SCAN relaxed 3 of the potential's forms on the faces. The two materials stay joined at the cell's second interface.", "lab_check": "This sort missed its lab check, of the sign of a guest's effect on adhesion. With the guest in the lowest form that counted on either face, r²SCAN (in some cases r²SCAN+rVV10) had the right sign in 12 of 13 cases where it lowers a measured adhesion, and in 6 of 11 where it raises one (3 of 11 before we found values on oxides' faces unsound, and stopped counting them). With the guest kept on the wire's face those were 9 of 13 and 9 of 11. Most of the measurements are loose, and a bare face can be far more reactive than a real one.", "with_the_guest_on_the_face_of_the_wire": {"form": "in place of Co, in the outermost plane of the face of CoSi2", "r²SCAN": {"site_without_the_guest": {"neighbours": "7 Si at a mean 2.28 Å"}, "guest_off_that_site_A": 0.76, "guest_to_neighbours_A": {"Si": [2.44, 2.45, 2.45, 2.66, 2.66, 2.68, 2.97]}, "largest_move_of_the_host_A": 0.35, "guest_Bader_charge_e": 1.66, "change_in_work_function_eV": -0.18, "segregation_energy_eV": -1.82}, "change_in_work_of_separation_eV_per_guest": {"r²SCAN": -1.09, "PBEsol": -0.89, "RPBE": -0.83}, "at_this_coverage": {"r²SCAN": {"J_m2": -0.14, "percent_of_the_clean_work": -3.7}}, "agreement": "The methods agree on the sign. In r²SCAN, PBEsol and RPBE it lowers the work of separation of the interface. They span 0.26 eV, or 24% of the largest."}, "with_the_guest_on_the_face_of_the_other_material": {"form": "1.9 Å beyond the outermost plane of the face of Ta, with one Co site left empty on the other face", "r²SCAN": {"site_without_the_guest": {"neighbours": "7 Si at a mean 2.28 Å"}, "guest_to_neighbours_A": {"Ta": [2.62, 2.62, 2.95, 2.96]}, "largest_move_of_the_host_A": 0.15, "guest_Bader_charge_e": 0.14, "change_in_work_function_eV": -0.2, "segregation_energy_eV": -1.0}, "change_in_work_of_separation_eV_per_guest": {"r²SCAN": -0.26, "PBEsol": 0.06, "RPBE": -0.02}, "at_this_coverage": {"r²SCAN": {"J_m2": -0.03, "percent_of_the_clean_work": -0.9}}, "agreement": "The methods disagree on the sign. In r²SCAN it lowers the work of this parting, which isn't the easiest. In PBEsol it raises the work of this parting, which isn't the easiest. In RPBE the value is within 0.05 eV of zero. They span 0.32 eV, or 123% of the largest."}, "notes_on_the_results": {"doubts": ["The clean CoSi2 parts more easily within itself, so this isn't where the joint would break, and its own atoms may also gain by staying on the other face."]}}, "structure": {"about": "The lowest form at the interface, relaxed in r²SCAN, in Å, from the guest outwards. The interface is normal to z.", "cell": [[-7.517, 6.51, 0.0], [-11.276, -6.51, 0.0], [-0.964, 0.366, 21.66]], "atoms": "Al 0.00 0.00 0.00; Si -2.37 -0.80 0.15; Si 0.25 -2.10 -1.38; Si -1.77 1.26 -1.39; Si 2.34 -1.05 0.30; Si 0.32 2.55 0.26; Ta 1.57 0.59 2.15; Si 2.08 1.20 -1.46; Ta -1.25 -1.16 2.31; Si 0.29 0.08 -2.90; Ta -1.09 1.73 2.18; Co -1.73 -2.92 -0.45; Ta 1.28 -2.36 2.23; Co 2.09 -3.12 -0.39; Co -1.77 3.41 -0.25; Co 3.89 0.29 -0.44; Co -3.82 0.19 -1.07; Co 1.89 3.41 -1.02; Si 0.10 -4.02 0.18; Co -1.52 1.20 -3.63; Co 0.29 -2.07 -3.59; Si -3.61 2.06 0.02; Ta -3.81 0.20 2.15; Si 3.62 2.54 0.01; Co 2.15 1.14 -3.72; Si -3.66 -2.09 -1.46; Ta 1.93 3.43 2.14; Si -1.65 -3.12 -2.83; Ta 0.17 -0.28 4.56; Si -3.38 0.04 -3.18; Si 3.97 -2.03 -1.29; Si -1.64 3.36 -2.77; Si 2.16 -3.15 -2.79; Si -0.02 4.57 -1.24; Ta -1.54 -3.94 2.20; Ta 4.18 -0.68 2.27; Si -1.56 -1.03 -4.47; Si 4.02 0.13 -2.82; Si 2.17 -1.02 -4.43; Si 0.30 2.27 -4.49; Ta -0.71 4.54 2.17; Si 2.26 3.31 -3.15; Ta 0.40 2.56 4.52; Ta -2.44 0.94 4.54; Ta -3.65 3.07 2.26; Ta -4.11 -2.65 2.13; Si -5.34 -0.83 0.17; Ta 4.45 2.11 2.28; Si -3.50 -4.18 0.14; Co -3.50 -2.12 -3.72; Ta 2.74 -1.52 4.57; Ta -0.09 -3.15 4.57; Ta 2.98 1.33 4.54; Co 0.29 4.39 -3.45; Ta -2.68 -1.92 4.54; Si -1.69 -5.25 -1.26; Si 2.05 5.30 0.03; Co 4.03 -2.07 -3.54; Si 5.74 -0.77 0.18; Si -5.71 1.30 -1.23; Si -3.49 2.28 -4.35; Si 0.29 -4.25 -4.30; Si 5.84 1.28 -1.27; Si 3.96 4.53 -1.38; Si -1.57 1.16 -5.93; Si 0.31 -2.04 -5.90; Ta -2.17 3.77 4.57; Co -5.53 -3.11 -0.31; Si 4.08 2.25 -4.44; Co -5.35 1.13 -3.44; Si 2.17 1.18 -6.00; Co -1.62 -5.31 -3.53; Si -5.40 -3.15 -2.83; Ta -6.40 1.28 2.17; Ta 3.22 4.19 4.54; Ta -5.26 -0.69 4.52; Ta 2.01 6.29 2.29; Co 5.92 1.20 -3.54; Co -1.57 -0.99 -6.76; Ta 1.57 0.52 6.85; Ta -1.25 -1.11 6.86; Si -5.36 -0.99 -4.49; Si -3.50 -4.27 -4.41; Co 4.09 4.48 -3.65; Ta 0.62 5.40 4.56; Ta -5.03 2.15 4.55; Ta -1.01 1.74 6.86; Co 2.17 -0.99 -6.75; Ta -2.90 -4.78 4.56; Ta 5.57 0.11 4.58; Co 0.28 2.32 -6.83; Ta -6.73 -1.54 2.14; Si -3.48 -2.08 -6.00; Si 0.28 4.45 -5.80; Ta 6.96 0.91 2.19; Si 2.13 5.55 -4.34; Si 4.01 -2.04 -5.85; Ta 1.32 -2.35 6.87; Si 5.93 -0.97 -4.30; Co -7.44 0.18 -0.24; Si 0.31 0.09 -7.53; Co 7.74 0.15 -0.35; Co 0.31 -4.20 -6.58; Si -7.30 0.11 -2.77; Co -3.52 2.23 -6.62; Ta 1.78 3.35 6.84; Ta -3.86 0.11 6.84; Ta 5.81 2.98 4.55; Si -5.36 1.19 -5.79; Si -1.63 -5.29 -5.84; Ta 4.16 -0.71 6.88; Si -1.69 3.40 -7.12; Ta -1.48 -3.96 6.88; Co 4.07 2.26 -6.75; Si 7.78 0.12 -2.75; Si -3.41 0.10 -7.52; Si -1.55 -3.19 -7.47; Ta -3.60 2.95 6.88; Ta -0.78 4.58 6.91; Si 2.20 -3.16 -7.47; Ta 4.39 2.14 6.85; Ta -4.07 -2.73 6.85; Si 4.06 4.42 -5.93; Si 5.94 1.22 -5.88; Si 4.09 0.07 -7.47; Si 2.22 3.35 -7.51; Co -3.47 -4.25 -6.74; Co -5.36 -0.93 -6.83; Co 2.11 5.49 -6.62; Co 5.95 -0.94 -6.58; Ta -7.82 0.53 4.57; Si -1.51 -1.04 -9.02; Ta 0.17 -0.28 9.21; Si 0.58 2.18 -9.05; Si 2.25 -1.05 -9.00; Ta -2.40 0.84 9.11; Ta 2.03 6.20 6.88; Ta -6.43 1.32 6.90; Ta 0.33 2.60 9.24; Ta 2.70 -1.47 9.13; Ta -6.64 -1.52 6.86; Si -5.33 -3.16 -7.53; Ta -2.62 -1.94 9.21; Si -3.41 2.20 -8.89; Ta 3.01 1.32 9.21; Ta -0.04 -3.23 9.26; Si 0.44 -4.21 -8.86; Ta 6.96 0.90 6.87; Co -1.32 3.31 -9.25; Co 0.33 0.08 -9.92; Si 4.13 2.22 -9.02; Si -7.34 0.14 -7.12; Ta -2.30 3.71 9.30; Si -5.06 -1.08 -9.05; Co -1.46 -3.32 -9.84; Si -1.50 1.42 -10.29; Ta 3.23 4.10 9.11; Si -3.39 -4.31 -9.00; Co -3.30 0.04 -10.02; Si 0.32 -2.09 -10.41; Si 2.23 5.46 -8.89; Ta -5.30 -0.65 9.24; Co 4.18 -0.07 -9.84; Ta -2.94 -4.73 9.13; Co 2.33 -3.17 -9.97; Ta -4.94 2.17 9.27; Si 2.32 0.99 -10.44; Ta 0.70 5.42 9.27; Si 6.08 -0.95 -8.86; Co 2.34 3.30 -10.02; Ta 5.59 0.02 9.26; Si 7.84 0.10 -7.47; Si -3.31 -2.27 -10.44; Ta -5.47 -3.53 9.21; Si 0.25 4.32 -10.43; Si 4.47 -2.31 -10.25; Co -6.96 0.06 -9.25; Co -5.31 -3.17 -9.92; Si -1.17 -5.56 -10.25; Si -5.39 1.07 -10.43; Si 4.13 4.68 -10.29; Si 5.96 1.16 -10.41; Ta -7.94 0.45 9.30; Co 7.97 0.08 -9.97"}, "run_times": ["relaxations with the learned potential PET-MAD, which propose the guest's sites, 3 runs (96 to 184 atoms): 104 to 419 s each on 16 vCPUs (AMD EPYC).", "r²SCAN relaxation, 3 runs (96 atoms): 70 to 235 s each on 8 vCPUs (AMD EPYC, Intel Xeon).", "r²SCAN single point, with a search for lower electronic states, in the DFT code, 2 runs (96 atoms): 477 to 515 s each on 8 vCPUs (AMD EPYC).", "PBEsol stresses of the perfect crystal, for its lattice, in the DFT code (3 atoms): 6 s on 16 vCPUs (AMD EPYC).", "PBEsol single point, with a search for lower electronic states, in the DFT code, 2 runs (96 atoms): 176 to 235 s each on 8 vCPUs (AMD EPYC).", "RPBE stresses of the perfect crystal, for its lattice, in the DFT code (3 atoms): 6 s on 16 vCPUs (AMD EPYC).", "RPBE single point, with a search for lower electronic states, in the DFT code, 2 runs (96 atoms): 163 to 281 s each on 8 vCPUs (AMD EPYC).", "r²SCAN relaxation, 10 runs (184 atoms): 350 to 894 s each on 16 vCPUs (AMD EPYC, Intel Xeon).", "r²SCAN single point, with a search for lower electronic states, in the DFT code, 6 runs (184 atoms): 2,072 to 6,742 s each on 16 vCPUs (AMD EPYC, Intel Xeon, Intel Xeon 6975P-C, Intel Xeon Platinum 8259CL).", "PBEsol single point, with a search for lower electronic states, in the DFT code, 3 runs (184 atoms): 35 to 45 s each on one H100.", "PBEsol single point, with a search for lower electronic states, in the DFT code, 2 runs (184 atoms): 32 to 48 s each on one H200.", "RPBE single point, with a search for lower electronic states, in the DFT code, 3 runs (184 atoms): 34 to 48 s each on one H100.", "RPBE single point, with a search for lower electronic states, in the DFT code, 2 runs (184 atoms): 38 to 48 s each on one H200.", "r²SCAN relaxation (184 atoms): 28 s on one H200.", "r²SCAN relaxation, 4 runs (184 atoms): 23 to 32 s each on one H100.", "r²SCAN single point, with a search for lower electronic states, in the DFT code (184 atoms): 106 s on one H200.", "r²SCAN single point, with a search for lower electronic states, in the DFT code, 2 runs (184 atoms): 118 to 148 s each on one H100."]}